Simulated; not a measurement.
{"formula": "MgGa2SiAs4", "space_group": "I-42m", "property": "Seebeck coefficient against doping and temperature", "of": {"carriers": "electrons"}, "method": {"name": "Boltzmann equation at a constant relaxation time, on HSE06's bands with spin–orbit coupling, as our own script fitted them to its levels and r²SCAN's", "program": "The DFT code and BoltzTraP2 26.3.1"}, "notes": ["BoltzTraP2 interpolated the bands from 226 k-points that symmetry leaves distinct, and misses further points near the edges by about 1 meV.", "Each mass is that of one parabolic band with as many electrons and the same conductivity or Seebeck coefficient.", "The values without an axis are for grains of all orientations side by side.", "While one sign of carrier conducts, the coefficient depends on how the relaxation time changes with energy, and not on its length. The second set of values has scattering in proportion to the density of states, which in doped crystals missed measurements by more, nearly always falling short, and sometimes had the wrong sign.", "Doping only moves the Fermi level in the static crystal's bands, which is crude at 10²¹ per cm³. Phonon drag and polarons are left out, and whether the crystal can be so doped or so heated isn't calculated.", "The remaining notes are on the crystal's structure and ground state.", "The gap in r²SCAN is typically 20 to 30% too narrow, by our tests."], "caution": "Some of these results are doubtful; see the notes after them.", "values": {"net_doping_per_cm3": [1e+18, 1e+19, 1e+20, 1e+21], "seebeck_coefficient_microvolt_per_K": {"300 K": [-316, -158, -52, null], "600 K": [-437, -249, -103, null], "900 K": [-509, -316, -154, null]}, "seebeck_coefficient_with_scattering_by_density_of_states_microvolt_per_K": {"300 K": [-190, -75, -19, null], "600 K": [-325, -155, -43, null], "900 K": [-403, -216, -69, null]}, "seebeck_coefficient_by_axis_microvolt_per_K": {"a": {"300 K": [-314, -158, -53, null], "600 K": [-438, -250, -105, null], "900 K": [-511, -318, -155, null]}, "c": {"300 K": [-320, -159, -48, null], "600 K": [-435, -246, -99, null], "900 K": [-506, -312, -151, null]}}, "conductivity_over_relaxation_time_1e18_per_ohm_m_s": {"300 K": [0.2, 1.8, 14, null], "600 K": [0.17, 1.6, 14, null], "900 K": [0.15, 1.4, 13, null]}, "conductivity_over_relaxation_time_by_axis_1e18_per_ohm_m_s": {"a": {"300 K": [0.21, 1.9, 15, null], "600 K": [0.18, 1.8, 15, null], "900 K": [0.16, 1.6, 14, null]}, "c": {"300 K": [0.16, 1.5, 12, null], "600 K": [0.14, 1.4, 11, null], "900 K": [0.12, 1.2, 10, null]}}, "undoped_seebeck_coefficient_microvolt_per_K": {"900 K": -496}, "undoped_seebeck_coefficient_with_scattering_by_density_of_states_microvolt_per_K": {"900 K": -800}, "undoped_seebeck_coefficient_by_axis_microvolt_per_K": {"a": {"900 K": -544}, "c": {"900 K": -382}}, "undoped_conductivity_over_relaxation_time_1e18_per_ohm_m_s": {"900 K": 0.00046}, "undoped_conductivity_over_relaxation_time_by_axis_1e18_per_ohm_m_s": {"a": {"900 K": 0.00048}, "c": {"900 K": 0.0004}}, "undoped_carriers_of_each_sign_per_cm3": {"900 K": 2300000000000000.0}, "fermi_level_above_the_conduction_band_bottom_eV": {"300 K": [-0.01, 0.07, 0.24, null], "600 K": [-0.11, 0.02, 0.22, null], "900 K": [-0.23, -0.05, 0.19, null]}, "conductivity_mass_in_electron_masses": {"300 K": [0.14, 0.16, 0.2, null], "600 K": [0.17, 0.17, 0.21, null], "900 K": [0.19, 0.2, 0.22, null]}, "seebeck_mass_in_electron_masses": {"300 K": [0.25, 0.31, 0.38, null], "600 K": [0.32, 0.34, 0.4, null], "900 K": [0.38, 0.39, 0.46, null]}, "highest_power_factor_over_relaxation_time_1e10_W_per_m_K2_s": {"300 K": 5.7, "600 K": 24, "900 K": 53}, "doping_at_that_power_factor_per_cm3": {"300 K": 5e+20, "600 K": 6e+20, "900 K": 7e+20}, "seebeck_coefficient_at_that_power_factor_microvolt_per_K": {"300 K": -33, "600 K": -66, "900 K": -94}, "with_a_coefficient_of_at_least_100_microvolt_per_K": {"highest_power_factor_over_relaxation_time_1e10_W_per_m_K2_s": {"300 K": 4.8, "600 K": 14, "900 K": 47}, "doping_at_that_power_factor_per_cm3": {"300 K": 2e+19, "600 K": 8e+19, "900 K": 5e+20}, "seebeck_coefficient_at_that_power_factor_microvolt_per_K": {"300 K": -119, "600 K": -114, "900 K": -100}}, "gap_of_these_bands_eV": 1.52}, "structure": {"cell": {"a": 5.769, "c": 11.111}, "sites": [["Mg", "2a", 0, 0, 0], ["Ga", "4d", 0, 0.5, 0.25], ["Si", "2b", 0, 0, 0.5], ["As", "8i", 0.2341, 0.2341, 0.3751]], "relaxed_in": "r²SCAN", "starting_structure": "a calculated one from the Alexandria database"}, "ground_state": {"method": "r²SCAN", "program": "dft", "energy_above_hull_meV_per_atom": 14, "magnetic_order": "none"}, "notes_on_the_results": {"notes": ["The bands are r²SCAN's, corrected by a fit to HSE06's own levels at 52 k-points. Near the edges the fit misses a point that is left out of it by about 2 meV, on average.", "The bands have a gap of 1.52 eV, against a gap of 1.12 eV in r²SCAN with spin–orbit coupling.", "Within 0.3 eV of their bottom, the conduction bands have minima at Γ (one valley) and at the zone-boundary point k = (0.5, 0.5, 0) (2 valleys, 0.05 eV higher). Here k is in the reciprocal axes of the conventional cell. Valleys with a barrier of under 15 meV between them count as one.", "The undoped values hang on the gap, and the coefficient above all on the assumption that electrons and holes have the same relaxation time. At 900 K they hold only for a perfect crystal, since a real one's defects can outnumber so few carriers. At 900 K the coefficient can be tens of μV/K off, since the sums count no state over 18 kT from the Fermi level. At 300 and 600 K the gap is too wide for the sums to give them.", "A null Seebeck coefficient at one doping is where the Fermi level would lie over 0.5 eV beyond the gap, which wasn't calculated.", "The highest power factor is sought among the dopings of 10¹⁷ to 10²¹ per cm³ that give the coefficient the carriers' own sign, and leave the Fermi level within 0.5 eV of the gap. At 300, 600 and 900 K it is still rising at one of those limits. At 300, 600 and 900 K its coefficient is under 100 μV/K in size, so the carriers' own conduction of heat would leave a poor thermoelectric."], "on_the_method": {"known_error": "In our only tests with gaps over 1 eV in r²SCAN, on three oxides and TiCoSb, whose gaps reach 2.2 eV, it fell short of all 14 measured coefficients, typically by a third."}}, "run_times": {"this_property": ["r²SCAN+SOC single point with band energies, 4 runs (8 atoms, 75 k-points): from 14 s (bands at 27 k-points) to 34 s (bands at 94 k-points) on 16 vCPUs (AMD EPYC), summing to 1.7 min.", "r²SCAN+SOC single point with band energies, 3 runs (8 atoms, 75 k-points): from 19 s (bands at 2 k-points) to 25 s (bands at 5 k-points) on 4 vCPUs (AMD EPYC), summing to 63 s.", "Gaussian-process model of a hybrid's correction to the bands, 3 runs: 2 to 3 s each on 4 vCPUs (AMD EPYC), summing to 7 s.", "HSE06+SOC single point with band energies, 2 runs (8 atoms, 16 k-points, light settings): 3.1 min (bands at 20 k-points) and 3.7 min (bands at 27 k-points) on 16 vCPUs (AMD EPYC).", "BoltzTraP2, band interpolation and Boltzmann transport (8 atoms, 16 bands, 226 irreducible k-points): 14 s on 4 vCPUs (AMD EPYC).", "BoltzTraP2, band interpolation and search for valleys (8 atoms, 16 bands, 226 irreducible k-points): 12 s on 4 vCPUs (AMD EPYC).", "Together these used 2.4 vCPU-hours."]}}